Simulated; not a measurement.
{"formula": "Cs3AlO3", "space_group": "P2_1/c", "property": "electronic permittivity and Born charges", "method": {"name": "HSE06 perturbation theory, with the ions held, on the structure from r²SCAN", "program": "our DFT code", "known_error": "In our tests of HSE06 on 19 crystals without moments, the electronic permittivity was typically 2% from the measured one, and at worst 35% too low."}, "notes": ["The indices and the reflectance, at normal incidence, hold well below the gap and above the vibrations, and the polarisability is by Clausius and Mossotti's relation. A single permittivity is a mean over directions, and the single index and the reflectance follow from the mean electronic permittivity. The principal indices are listed lowest first, and the birefringence is their spread.", "Tensors have x along a and y in the plane of a and b, and a Born tensor is that of the atom at its site's listed position, with a row for each direction of the field. An element's sites are numbered in the structure's order.", "The structure's stability wasn't tested in HSE06.", "The remaining notes are on the crystal's structure and ground state.", "The gap in r²SCAN is typically 20 to 30% too narrow, by our tests."], "structure": {"cell": {"a": 7.922, "b": 12.763, "c": 7.209, "beta": 114.61}, "sites": [["Cs", "4e", 0.019, 0.1509, 0.4369], ["Cs", "4e", 0.2258, 0.0625, 0.0144], ["Cs", "4e", 0.4266, 0.6959, 0.6317], ["Al", "4e", 0.3592, 0.5446, 0.0138], ["O", "4e", 0.1731, 0.5994, 0.8032], ["O", "4e", 0.3346, 0.5614, 0.2421], ["O", "4e", 0.4142, 0.0892, 0.4678]], "relaxed_in": "r²SCAN", "starting_structure": "a calculated one from the Materials Project"}, "values": {"electronic_permittivity": 2.96, "refractive_index": 1.72, "principal_refractive_indices": [1.71, 1.711, 1.744], "birefringence": 0.035, "reflectance_below_the_gap": 0.07, "electronic_polarisability_Å3_per_formula_unit": 15.6, "electronic_permittivity_tensor": [[3.01, 0, -0.05], [0, 2.92, 0], [-0.05, 0, 2.96]], "born_charges_e": [{"site": "Cs1", "mean": 1.32, "tensor": [[1.78, 0.04, 0.04], [0.07, 1.11, -0.06], [0.06, -0.05, 1.06]]}, {"site": "Cs2", "mean": 1.32, "tensor": [[1.35, -0.08, 0.09], [-0.06, 0.93, -0.01], [0.07, 0.02, 1.67]]}, {"site": "Cs3", "mean": 1.34, "tensor": [[1.05, 0.05, -0.2], [0.05, 1.56, -0.2], [-0.2, -0.18, 1.41]]}, {"site": "Al", "mean": 2.22, "tensor": [[2.45, -0.33, -0.13], [-0.35, 1.98, -0.01], [-0.04, -0.02, 2.24]]}, {"site": "O1", "mean": -2.09, "tensor": [[-2.19, 0.09, -0.02], [0.09, -1.8, 0.08], [-0.05, 0.05, -2.28]]}, {"site": "O2", "mean": -2.1, "tensor": [[-2.21, 0.11, 0.22], [0.12, -1.76, 0.03], [0.15, 0.09, -2.35]]}, {"site": "O3", "mean": -2.01, "tensor": [[-2.24, -0.11, 0], [-0.18, -2.02, -0.04], [-0.01, -0.02, -1.76]]}]}, "ground_state": {"method": "r²SCAN", "program": "our DFT code", "energy_above_hull_meV_per_atom": 0, "magnetic_order": "none"}, "notes_on_the_results": {"notes": ["The remaining notes are on the crystal's structure and ground state.", "An estimate puts this formula's other structure higher. It rests on a stored DFT result in ABINIT's r²SCAN, shifted by a fit to the scale of our DFT code's r²SCAN. Only the shift depends on a structure that a learned potential relaxed."]}, "run_times": {"this_property": ["Our DFT code, HSE06 single point (28 atoms, 8 k-points): 20 s on 16 vCPUs (AMD EPYC).", "Our DFT code, HSE06 DFPT permittivity and Born charges with their ground state (28 atoms, 8 k-points, further k-points of its own for the field's response): 76 s on 32 vCPUs (AMD EPYC).", "Together these used 46 vCPU-minutes."]}}